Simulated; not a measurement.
{"formula": "HoCoB5O10", "space_group": "P2_1/c", "property": "electric field gradients and quadrupole couplings", "method": {"name": "r²SCAN+U (U = 2.3 eV on Co)", "program": "our DFT code", "known_error": "In our tests on 74 crystals, none a known magnet or with a U, 83 quadrupole couplings lay typically 10% from the measured ones, but small ones can be far off, and in four salts with nearly degenerate d orbitals Fe's Mössbauer splittings were mostly 1.6 to 3 times too large."}, "notes": ["The gradients are for atoms at rest. Vzz is the tensor's principal value of largest size. A coupling is the size of eQVzz/h, for the isotope's tabulated quadrupole moment Q (Stone, IAEA, INDC(NDS)-0833, 2021). A site's number counts its element's sites in the structure's order.", "The gradients are those of the magnetic state, whose order, uneven filling of the orbitals or slight distortion can give a site a gradient or an asymmetry that the structure's symmetry forbids. Where it makes a site's atoms differ, the largest is given. An NQR line leaves out the hyperfine field of that order, which would split it.", "Any hyperfine field from the 4f moments of Ho is left out.", "The remaining notes are on the crystal's structure and ground state.", "Ho is calculated as trivalent, with its 4f electrons held in the core, so their moment and levels are left out. Its PAW file is pslibrary's, regenerated with an added f projector that was set by agreement with VASP.", "In our tests on oxides, the gap in r²SCAN with a U missed measured ones by 0.5 eV on average, and was about as often too wide as too narrow.", "r²SCAN+U can choose the wrong magnetic order, or give one to a crystal that really has none."], "caution": "Some of these results are doubtful; see the notes after them.", "structure": {"cell": {"a": 8.484, "b": 7.591, "c": 12.187, "beta": 129.92}, "sites": [["Ho", "4e", 0.0589, 0.1843, 0.2418], ["Co", "4e", 0.4684, 0.5967, 0.8692], ["B", "4e", 0.0825, 0.6752, 0.6023], ["B", "4e", 0.151, 0.6024, 0.9893], ["B", "4e", 0.2801, 0.0325, 0.0569], ["B", "4e", 0.3356, 0.5729, 0.252], ["B", "4e", 0.4748, 0.188, 0.9097], ["O", "4e", 0.0245, 0.7322, 0.9764], ["O", "4e", 0.0999, 0.1113, 0.921], ["O", "4e", 0.114, 0.5564, 0.8686], ["O", "4e", 0.1874, 0.7038, 0.2258], ["O", "4e", 0.2295, 0.5281, 0.6481], ["O", "4e", 0.3053, 0.5325, 0.1201], ["O", "4e", 0.31, 0.0932, 0.7988], ["O", "4e", 0.3307, 0.6245, 0.5104], ["O", "4e", 0.4191, 0.1519, 0.4274], ["O", "4e", 0.4589, 0.1478, 0.1416]], "relaxed_in": "r²SCAN+U (U = 2.3 eV on Co)", "starting_structure": "a measured one from the Crystallography Open Database"}, "values": {"sites": {"Ho": {"Vzz_1e21_V_per_m2": null}, "Co": {"Vzz_1e21_V_per_m2": 7.18, "asymmetry": 0.65, "isotope": "59Co", "quadrupole_coupling_size_MHz": 72.9, "highest_NQR_line_MHz": 14.9}, "B1": {"Vzz_1e21_V_per_m2": 0.21, "asymmetry": 0.78, "Vzz_axis": "at 42° to its shortest bond (to O)", "isotope": "11B", "quadrupole_coupling_size_MHz": 0.205, "highest_NQR_line_MHz": 0.112}, "B2": {"Vzz_1e21_V_per_m2": 2.53, "asymmetry": 0.36, "Vzz_axis": "at 88° to its shortest bond (to O)", "isotope": "11B", "quadrupole_coupling_size_MHz": 2.48, "highest_NQR_line_MHz": 1.27}, "B3": {"Vzz_1e21_V_per_m2": -0.3, "asymmetry": 0.43, "Vzz_axis": "at 25° to its shortest bond (to O)", "isotope": "11B", "quadrupole_coupling_size_MHz": 0.297, "highest_NQR_line_MHz": 0.153}, "B4": {"Vzz_1e21_V_per_m2": 0.3, "asymmetry": 0.38, "Vzz_axis": "at 79° to its shortest bond (to O)", "isotope": "11B", "quadrupole_coupling_size_MHz": 0.298, "highest_NQR_line_MHz": 0.152}, "B5": {"Vzz_1e21_V_per_m2": 2.62, "asymmetry": 0.18, "Vzz_axis": "at 90° to its shortest bond (to O)", "isotope": "11B", "quadrupole_coupling_size_MHz": 2.57, "highest_NQR_line_MHz": 1.29}, "O1": {"Vzz_1e21_V_per_m2": 8.25, "asymmetry": 0.47, "isotope": "17O", "quadrupole_coupling_size_MHz": 5.11, "highest_NQR_line_MHz": 1.47}, "O2": {"Vzz_1e21_V_per_m2": 8.38, "asymmetry": 0.6, "isotope": "17O", "quadrupole_coupling_size_MHz": 5.18, "highest_NQR_line_MHz": 1.47}, "O3": {"Vzz_1e21_V_per_m2": 5.39, "asymmetry": 0.99, "isotope": "17O", "quadrupole_coupling_size_MHz": 3.33, "highest_NQR_line_MHz": 0.883}, "O4": {"Vzz_1e21_V_per_m2": 8.09, "asymmetry": 0.74, "isotope": "17O", "quadrupole_coupling_size_MHz": 5.01, "highest_NQR_line_MHz": 1.38}, "O5": {"Vzz_1e21_V_per_m2": -7.9, "asymmetry": 0.88, "isotope": "17O", "quadrupole_coupling_size_MHz": 4.89, "highest_NQR_line_MHz": 1.32}, "O6": {"Vzz_1e21_V_per_m2": -7.4, "asymmetry": 0.98, "isotope": "17O", "quadrupole_coupling_size_MHz": 4.58, "highest_NQR_line_MHz": 1.21}, "O7": {"Vzz_1e21_V_per_m2": 7.58, "asymmetry": 0.48, "isotope": "17O", "quadrupole_coupling_size_MHz": 4.69, "highest_NQR_line_MHz": 1.35}, "O8": {"Vzz_1e21_V_per_m2": 8.24, "asymmetry": 0.41, "isotope": "17O", "quadrupole_coupling_size_MHz": 5.1, "highest_NQR_line_MHz": 1.48}, "O9": {"Vzz_1e21_V_per_m2": -5.08, "asymmetry": 0.7, "isotope": "17O", "quadrupole_coupling_size_MHz": 3.15, "highest_NQR_line_MHz": 0.875}, "O10": {"Vzz_1e21_V_per_m2": -9.88, "asymmetry": 0.71, "isotope": "17O", "quadrupole_coupling_size_MHz": 6.12, "highest_NQR_line_MHz": 1.7}}}, "ground_state": {"method": "r²SCAN+U", "program": "our DFT code", "energy_above_hull_meV_per_atom": 2, "magnetic_order_without_4f_moments": "ferromagnetic", "kind_of_order_is_decided_in_this_method": false}, "notes_on_the_results": {"notes": ["In 10²¹ V/m², Vzz comes out as −26.9 (asymmetry 0.55) at Ho. That isn't given as a value, since the 4f electrons are frozen as a round shell, which leaves out their own gradient.", "By Löwdin's projections, B2's p orbital along the axis of Vzz holds 0.53 electrons, and the two across it 0.63 each on average; B4's p orbital along the axis of Vzz holds 0.58 electrons, and the two across it 0.59 each on average; B5's p orbital along the axis of Vzz holds 0.52 electrons, and the two across it 0.63 each on average. These counts move charge from anions to cations, so they compare only between sites with like neighbours, and to about 0.03 electron. In our tests an imbalance of under 0.2 electron followed the gradient poorly.", "Where the asymmetry is near 1, Vzz's sign and axis say little.", "The remaining notes are on the crystal's structure and ground state.", "The magnetic order is undecided, since the lowest states are too close to rank with confidence.", "The electrons with a U may settle in several states, and this is the lowest that a search found in this cell."]}, "run_times": {"this_property": ["Our DFT code, r²SCAN+U single point with electric field gradients (68 atoms, 72 k-points, spin-polarised): 2.1 min on 16 vCPUs (AMD EPYC).", "Our DFT code, r²SCAN+U single point (68 atoms, 72 k-points, spin-polarised): 3.6 min on 16 vCPUs (AMD EPYC).", "Together these used 90 vCPU-minutes."]}}